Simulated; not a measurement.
{"formula": "BaAu2SnS4", "space_group": "C222_1", "property": "point defect", "of": {"defect": "Sn on Ba's site"}, "method": {"name": "HSE06 supercell at one k-point, with the atoms held where r²SCAN+rVV10 left them after a search in PBEsol, and corrected for its size", "program": "VASP 6.6.1, with our DFT code for the band gap and the permittivities, and pydefect 0.10.1 for the correction", "known_error": "This sort of defect wasn't checked systematically, but donors' levels deeper than 0.1 eV were 0.3 eV from measured ones on average, and anion vacancies' 0.5 eV."}, "notes": ["Charges from +2 to 0 were calculated, in a supercell of 48 atoms whose images lie 11.0 Å apart. There, at one mean-value k-point, away from Γ, VASP relaxed ten defect structures with PBEsol, and then, with r²SCAN+rVV10, the best at each charge that the defect held. A relaxation stops, often at its first step in the second functional, once it is predicted to gain under 4 meV more in the first or 8 meV in the second, and that gain is counted. One that runs out of steps may have up to 50 meV left. The size correction (after Kumagai and Oba) uses a static permittivity of 9.9 to 13.0 by axis.", "Only the nearest neighbours are listed, so longer bonds may be left out."], "caution": "Some of these results are doubtful; see the notes after them.", "structure": {"cell": {"a": 6.709, "b": 10.991, "c": 10.955}, "sites": [["Ba", "4b", 0, 0.2201, 0.25], ["Au", "8c", 0.003, 0.0932, 0.5971], ["Sn", "4a", 0.499, 0, 0], ["S", "8c", 0.2152, 0.3222, 0.0055], ["S", "8c", 0.2137, 0.4885, 0.3202]], "relaxed_in": "r²SCAN+rVV10", "starting_structure": "a calculated one from the Open Quantum Materials Database"}, "values": {"host_band_gap_eV": 1.48, "stable_charges": [0], "further_charges_may_be_stable": true, "transition_levels": []}, "ground_state": {"method": "r²SCAN+rVV10", "program": "our DFT code", "energy_above_hull_meV_per_atom": 0, "magnetic_order": "none"}, "notes_on_the_results": {"notes": ["VASP then ran HSE06 on one of the defect's structures and on the perfect cell, with the atoms held. Those are the states that were stable in r²SCAN or might become so, and the hybrid hasn't tested any other charge. The valence-band top is the perfect cell's highest level, moved by r²SCAN's step from its k-point to the true top, and the gap of 1.5 eV is HSE06's by our DFT code. These values leave out spin–orbit coupling, which narrows the ground state's gap by 0.08 eV.", "The defect is neutral at every Fermi level, with no level found in the gap. No positive state was found to be stable in the gap. No negative state was found to be stable in the gap.", "Counting from the valence-band top, the study from r²SCAN+rVV10's energies, in the same gap, has no level in the gap.", "At a charge of 0, it has 6 S at 2.82 to 3.60 Å, where Ba had 8 S at 3.24 to 3.42 Å and 2 Au at 3.83 Å (of which 2 Au are now 4.25 Å away and 2 S are now 3.58 to 3.61 Å away), and lies 0.5 Å off the site.", "No run was made at a negative charge, since the search stops where PBEsol shows no level of the defect's own for more electrons, so such a state isn't ruled out.", "The remaining notes are on the crystal's structure and ground state.", "At its size, the gap in r²SCAN+rVV10 is typically 20 to 40% too narrow, by our tests, and can be under half the real one."]}, "run_times": {"this_property": ["Our DFT code, r²SCAN single point, 2 runs (16 atoms): 16 s (32 k-points) and 35 s (108 k-points) on 4 vCPUs (AMD EPYC).", "Our DFT code, r²SCAN single point with band energies (16 atoms, 32 k-points, bands at 54 k-points): 18 s on 16 vCPUs (AMD EPYC).", "Our DFT code, r²SCAN single point with band energies, 2 runs (16 atoms): 30 s (63 k-points, bands at 4 k-points) and 47 s (32 k-points, bands at 8 k-points) on 4 vCPUs.", "Our DFT code, HSE06 single point with band energies (16 atoms, 63 k-points, bands at 1 k-point): 1.9 min on 32 vCPUs (AMD EPYC).", "Our DFT code, r²SCAN DFPT Γ-point phonons, permittivity and Born charges with their ground state (16 atoms, 75 k-points, further k-points of its own for the field's response): 2.8 min on 16 vCPUs (AMD EPYC).", "pydefect, finite-size charge corrections, 5 runs: 2 to 4 s each on 4 vCPUs (Intel Xeon), summing to 14 s.", "Its runs, timed or not, include those on the perfect crystal, and the semilocal search for the defect's structures."]}}